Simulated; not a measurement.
{"formula": "InIrF6", "space_group": "C2/m", "property": "phonon spectrum", "method": {"name": "harmonic phonons by finite displacements in r²SCAN+rVV10", "program": "The DFT code for the forces and phonopy 4.13 for the interpolation, with our own scripts for the force constants and sums", "known_error": "In our tests of r²SCAN on insulators without moments, the highest optical frequency at Γ, without any longitudinal shift, was typically 1.3% from the measured one (91 crystals) and the entropy at 298 K 1.2% (62), with nine in ten within about 6 and 4%, but one soft polar mode was 30% too low."}, "notes": ["The force constants are from frozen waves at 6 distinct wavevectors, on a superlattice that is at least 9 Å across.", "The LO–TO splitting is from Born charges and ε∞ found by perturbation theory with r²SCAN.", "The optical frequencies at Γ are without the shift of the longitudinal modes.", "The sums over the modes are given whether or not the crystal survives to each temperature, and leave out anharmonicity and thermal expansion.", "An instability between the calculated wavevectors could be missed, as could a weak one to a uniform strain.", "The Debye temperature is that of a Debye spectrum with the same mean frequency, and can lie far from the usual one, which rests on the sound waves.", "The dispersion's lines are in the reciprocal axes of the conventional cell, and run from Γ up to the wave that doubles the primitive cell. A point with * is interpolated, which is least sure for the lowest branches, and can make a real mode imaginary. At ζ = 0 the longitudinal modes have their shift for that direction. On a superlattice under 10 Å across, a low mode with * can be off by half or more, as one was in our test of HfVGe.", "Wavevectors q are in the reciprocal axes of the conventional cell. After ≡ comes the shortest equivalent one.", "The values leave out spin–orbit coupling.", "The remaining notes are on the crystal's structure and ground state.", "In our tests on compounds of Rh, Ir, Pd, Pt or Au with oxygen or a halogen, the gap in r²SCAN+rVV10 was typically 30 to 50% narrower than HSE06's, which may itself be too wide.", "With spin–orbit coupling a gap in r²SCAN+rVV10 is usually too narrow, so it needn't be nearer the real one than the gap without."], "caution": "Some of these results are doubtful; see the notes after them.", "structure": {"cell": {"a": 5.175, "b": 8.023, "c": 5.163, "beta": 102.35}, "sites": [["In", "2a", 0, 0, 0], ["Ir", "2d", 0, 0.5, 0.5], ["F", "4i", 0.2193, 0, 0.7115], ["F", "8j", 0.2213, 0.3426, 0.7598]], "relaxed_in": "r²SCAN+rVV10", "starting_structure": "a calculated one from the Alexandria database"}, "values": {"has_imaginary_modes": null, "highest_frequency_cm-1": 690, "optical_frequencies_at_gamma_cm-1": [91, 100, 125, 149, 153, 208, 210, 213, 221, 231, 274, 333, 399, 422, 445, 470, 488, 502, 509, 577, 635], "highest_longitudinal_frequency_at_gamma_cm-1": 679, "frequencies_at_zone_boundary_cm-1": {"q = (0, 0, 1/2)": [13, 61, 87, 110, 125, 139, 145, 161, 168, 197, 206, 229, 237, 261, 364, 368, 438, 466, 480, 499, 503, 505, 605, 655], "q = (1, 0, 0) ≡ (0, 1, 0)": [21, 40, 61, 105, 112, 114, 130, 159, 197, 212, 218, 220, 235, 279, 333, 396, 427, 457, 490, 491, 503, 522, 577, 636], "q = (1/2, 1/2, 0)": [38, 49, 76, 108, 125, 138, 151, 160, 185, 194, 206, 212, 225, 273, 361, 374, 437, 461, 470, 496, 505, 509, 598, 654], "q = (1, 0, 1/2) ≡ (0, 1, 1/2)": [38, 85, 94, 117, 129, 134, 145, 149, 174, 184, 202, 224, 227, 269, 358, 383, 441, 456, 467, 481, 512, 512, 588, 649], "q = (1/2, 1/2, 1/2)": [57, 63, 76, 77, 83, 99, 160, 173, 181, 197, 206, 216, 248, 298, 331, 397, 429, 451, 484, 493, 502, 512, 580, 655]}, "dispersion_cm-1": {"(ζ, 0, 0)": {"ζ = 0": [0, 0, 0, 91, 100, 125, 149, 164, 208, 210, 213, 221, 240, 276, 333, 399, 422, 470, 485, 489, 502, 509, 634, 635], "ζ = 1/4*": [25, 47, 75, 78, 98, 124, 151, 176, 191, 203, 206, 223, 231, 273, 348, 387, 429, 470, 476, 487, 505, 509, 614, 652], "ζ = 1/2*": [41, 42, 67, 112, 124, 137, 152, 158, 185, 196, 207, 212, 224, 273, 361, 377, 437, 458, 475, 489, 506, 511, 598, 656], "ζ = 3/4*": [53, 56, 83, 89, 102, 114, 141, 178, 196, 202, 206, 219, 229, 276, 343, 391, 431, 456, 486, 489, 504, 518, 584, 645], "ζ = 1": [21, 40, 61, 105, 112, 114, 130, 159, 197, 212, 218, 220, 235, 279, 333, 396, 427, 457, 490, 491, 503, 522, 577, 636]}, "(0, ζ, 0)": {"ζ = 0": [0, 0, 0, 100, 118, 125, 149, 153, 210, 213, 214, 223, 231, 274, 333, 401, 422, 445, 488, 502, 509, 517, 577, 635], "ζ = 1/4*": [5, 18, 28, 99, 119, 128, 144, 154, 210, 213, 214, 220, 231, 274, 332, 400, 424, 447, 489, 500, 509, 518, 577, 635], "ζ = 1/2*": [12, 30, 49, 99, 118, 129, 134, 156, 206, 213, 216, 218, 232, 276, 331, 398, 426, 451, 490, 496, 506, 519, 577, 636], "ζ = 3/4*": [18, 37, 59, 102, 116, 118, 132, 158, 200, 213, 217, 219, 234, 278, 332, 396, 427, 455, 490, 493, 504, 521, 577, 636], "ζ = 1": [21, 40, 61, 105, 112, 114, 130, 159, 197, 212, 218, 220, 235, 279, 333, 396, 427, 457, 490, 491, 503, 522, 577, 636]}, "(0, 0, ζ)": {"ζ = 0": [0, 0, 0, 91, 100, 125, 149, 154, 208, 210, 221, 229, 236, 274, 333, 399, 422, 470, 486, 490, 502, 509, 628, 635], "ζ = 1/8*": [11, 28, 39, 86, 105, 124, 149, 153, 207, 211, 220, 227, 234, 272, 336, 396, 425, 471, 483, 490, 502, 510, 622, 642], "ζ = 1/4*": [18, 55, 74, 77, 117, 119, 150, 153, 199, 212, 216, 222, 234, 268, 343, 389, 430, 474, 477, 493, 501, 510, 614, 649], "ζ = 3/8*": [18, 64, 77, 110, 113, 131, 146, 158, 183, 203, 208, 227, 236, 264, 353, 378, 436, 470, 478, 498, 500, 508, 608, 653], "ζ = 1/2": [13, 61, 87, 110, 125, 139, 145, 161, 168, 197, 206, 229, 237, 261, 364, 368, 438, 466, 480, 499, 503, 505, 605, 655]}}, "density_of_states": {"bin_width_cm-1": 40, "percent_of_modes": [2, 8, 11, 9, 10, 13, 4, 2, 4, 5, 4, 7, 14, 0, 4, 1, 4, 0]}, "mean_frequency_cm-1": 291, "mean_frequency_by_element_cm-1": {"In": 174, "Ir": 183, "F": 329}, "debye_temperature_of_the_mean_frequency_K": 559, "widest_gap_cm-1": 44, "branch_groups": [{"branches": 13, "range_cm-1": [0, 248], "kinetic_energy_percent": {"F": 63, "In": 19, "Ir": 17}}, {"branches": 1, "range_cm-1": [261, 299], "kinetic_energy_percent": {"F": 58, "Ir": 28, "In": 13}}, {"branches": 2, "range_cm-1": [331, 401], "kinetic_energy_percent": {"F": 93}}, {"branches": 6, "range_cm-1": [422, 533], "kinetic_energy_percent": {"F": 91}}, {"branches": 2, "range_cm-1": [577, 690], "kinetic_energy_percent": {"F": 94}}], "zero_point_energy_meV_per_atom": 54.2, "vibrational_free_energy_meV_per_atom": {"50 K": 54, "100 K": 51, "200 K": 37, "298 K": 15, "600 K": -90, "1000 K": -287}, "vibrational_entropy_J_per_K_mol_atoms": {"50 K": 3.0, "100 K": 8.2, "200 K": 17.7, "298 K": 25.3, "600 K": 40.9, "1000 K": 53.2}, "isochoric_heat_capacity_J_per_K_mol_atoms": {"50 K": 4.9, "100 K": 10.4, "200 K": 17.2, "298 K": 20.5, "600 K": 23.6, "1000 K": 24.4}, "isochoric_specific_heat_at_298_K_J_per_g_K": 0.39, "mean_on_site_force_constant_N_per_m": {"In": 315, "Ir": 639, "F": 156}, "rms_displacement_along_one_axis_at_298_K_Å": null, "rms_displacement_along_one_axis_at_0_K_Å": null, "rms_displacement_by_axis_at_298_K_Å": null}, "ground_state": {"method": "r²SCAN+rVV10", "program": "dft", "energy_above_hull_meV_per_atom": 77, "magnetic_order": "none"}, "notes_on_the_results": {"notes": ["The zone's boundary is listed only where a wave doubles the cell. The softest mode there has 67% of its kinetic energy on In and 33% on F, and moves the atoms mostly along b. In moves furthest.", "A mode at Γ or on the zone's boundary is too soft, beside the calculation's noise, to be sure of its frequency or that it's real, so the displacements are unsettled and may be far off, and the sums at 50 to 200 K are less sure than the rest."]}, "run_times": {"this_property": ["r²SCAN+rVV10 single point, 19 runs (8 atoms, 240 k-points): 13 to 44 s each on 4 vCPUs (Intel Xeon), summing to 9.7 min.", "r²SCAN+rVV10 single point, 50 runs (16 atoms, 120 k-points): 8 to 25 s each on 16 vCPUs, summing to 11 min.", "r²SCAN DFPT permittivity and Born charges with their ground state (8 atoms, 160 k-points, further k-points of its own for the field's response): 17 s on 16 vCPUs (Intel Xeon).", "phonopy, phonon spectrum and thermal properties from given force constants (8 atoms): 3 s on 4 vCPUs (AMD EPYC).", "phonopy, phonon density of states from given force constants (8 atoms): 2 s on 4 vCPUs (AMD EPYC).", "phonopy, phonon dispersion from given force constants (8 atoms): 2 s on 4 vCPUs (AMD EPYC).", "Together these used 3.8 vCPU-hours."]}}